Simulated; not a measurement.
{"formula": "Pb3O4", "space_group": "P4_2/mbc", "property": "refractive index and optical absorption", "method": {"name": "r²SCAN by independent particles, moved to HSE06's gap, without excitons, local fields, phonons or spin–orbit coupling", "program": "dft", "known_error": "In our tests on 54 crystals with direct gaps over 1.2 eV, it missed the refractive index measured below the gap by 3% on average, while Abbe numbers were about a quarter too high, and absorption near the edge was often only half the measured."}, "notes": ["If p, d or f levels of Pb form a band edge, spin–orbit coupling mixes them, which can shrink the spread between polarisations.", "The onsets share the error of HSE06's gap. In our tests on 150 semiconductors to which it gave 1 to 4 eV, HSE06 missed the measured gap by 0.3 eV on average, and was up to about 1 eV too narrow in ionic ones.", "The remaining notes are on the crystal's structure and ground state.", "The gap in r²SCAN is typically 20 to 30% too narrow, by our tests."], "caution": "Some of these results are doubtful; see the notes after them.", "values": {"refractive_index_at_long_wavelengths": 2.26, "electronic_permittivity": 5.12, "refractive_index_at_589_nm": 2.47, "refractive_index_at_589_nm_by_polarisation": {"across c": 2.5, "along c": 2.4}, "birefringence_at_long_wavelengths": 0.008, "birefringence_at_589_nm": 0.105, "abbe_number": null, "onset_of_direct_absorption_at_1_per_μm_eV": 2.18, "onset_above_band_gap_eV": 0.09, "onset_of_direct_absorption_at_10_per_μm_eV": 3.69, "direct_absorption_at_589_nm_per_μm": 0, "efficiency_of_an_ideal_solar_cell_0.5_μm_thick_by_direct_absorption_percent": 17.5}, "measured": ["The measured optical gap is 2.14 eV, at an unstated temperature, by diffuse reflectance, on a film, taken here to be of the form with space group P4_2/mbc (Panetta et al., Materials, 2018).", "A measured optical gap includes the effect of vibrations, which usually narrow it, by as much as 1 eV in the widest gaps. The exciton's binding lowers it too, and only some calculations include that. It can lie above a calculated one where the gap is indirect or forbidden, or where it is read from a Tauc plot, which depends on the kind of transition that is assumed.", "Measured: refractive index 2.42 (at 589 nm).", "Measured: refractive index 2.4 (at 670.8 nm, in the basal plane).", "Measured: refractive index 2.44 (at 670.8 nm, along c).", "Measured: refractive index 2.42 (at 671 nm, mineralogical index in lithium light).", "Measured: refractive index 2.41 (minium, at 589 nm, along c).", "Measured: refractive index 2.4 (minium, at 589 nm).", "Measured: refractive index 2.42 (minium, at 589 nm, in the basal plane).", "Measured: size of the birefringence 0.01 (tetragonal, at 589 nm)."], "structure": {"cell": {"a": 8.902, "c": 6.631}, "sites": [["Pb", "4d", 0, 0.5, 0.25], ["Pb", "8h", 0.1453, 0.1641, 0], ["O", "8g", 0.3289, 0.8289, 0.25], ["O", "8h", 0.0945, 0.6342, 0]], "relaxed_in": "r²SCAN", "starting_structure": "a measured one from the Crystallography Open Database"}, "ground_state": {"method": "r²SCAN", "program": "dft", "energy_above_hull_meV_per_atom": 0, "magnetic_order": "none"}, "notes_on_the_results": {"notes": ["Every transition is moved up by 0.56 eV, which makes the least direct gap 2.16 eV, as in HSE06. The band gap in HSE06 is 2.09 eV, and without phonons nothing is absorbed between the two.", "The transition across r²SCAN's least direct gap, at Γ, is allowed: its Kane energy 2|p|²/m is 1.77 eV, as a mean over polarisations (2.7 across c and 0.00 along c). That is summed over the 2 transitions within about 0.03 eV of the lowest.", "Some polarisation reaches 1 per μm at 2.17 eV, and at 2.91 eV all of them do, a spread of 0.74 eV. By axis, it is first reached at 2.17 eV across c and 2.91 eV along c.", "Up to 9 eV, the mean ε₂, smoothed, has peaks of 4.0 at 4.0 eV and 7.6 at 6.2 eV.", "The mean index rises by 0.0788 from 656 to 486 nm, for an Abbe number of 18.7, which doesn't count, since the crystal absorbs at or near those wavelengths.", "Sunlight (AM1.5G) offers 12.7 mA/cm² above the band gap of 2.09 eV, of which a film 500 nm thick on a mirror, with no reflection at its front, absorbs 10.6 by direct transitions. With only the radiative loss of a perfect absorber with that gap, a film's efficiency would be 17.5%.", "Spin–orbit coupling, which is left out, narrows the least direct gap by 0.08 eV, and may move the onsets by as much. The absorption at 589 nm could then be much stronger."]}, "run_times": {"this_property": ["HSE06 single point (28 atoms, 16 k-points): 19 s on 16 vCPUs (AMD EPYC).", "r²SCAN single point with independent-particle optics, 2 runs (28 atoms, 54 k-points): 47 s (1 k-point for the optics, 44 empty bands) and 12 min (103 empty bands) on 4 vCPUs (AMD EPYC).", "Together these used 58 vCPU-minutes."]}}